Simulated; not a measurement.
{"formula": "Sc2NiP2", "space_group": "P6_3/mmc", "property": "band gap", "method": {"name": "HSE06, without phonons or spin–orbit coupling", "program": "dft", "known_error": "In our tests HSE06 closed several narrow gaps, of up to 0.3 eV, and an optical one of 0.75 eV. A zero can also be false where the real crystal has a lower symmetry."}, "structure": {"cell": {"a": 3.794, "c": 13.083}, "sites": [["Sc", "4f", "1/3", "2/3", 0.6141], ["Ni", "2b", 0, 0, 0.25], ["P", "2a", 0, 0, 0], ["P", "2c", "1/3", "2/3", 0.25]], "relaxed_in": "r²SCAN", "starting_structure": "a calculated one from the Alexandria database"}, "values": {"band_gap_eV": 0.0}, "ground_state": {"method": "r²SCAN", "program": "dft", "energy_above_hull_meV_per_atom": 19, "band_gap_eV": 0.0, "magnetic_order": "none"}, "run_times": {"this_property": ["HSE06 single point with band energies (10 atoms, 98 k-points, bands at 3 k-points): 21 s on 16 vCPUs (AMD EPYC)."]}}